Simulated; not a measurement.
{"conductor": "Ir (fcc)", "boundary": "Σ5 (001) twist boundary", "disorientation_deg": 36.9, "guest": "Al", "series": ["The resistance that guests add to the Σ5 (001) twist boundary of Ir (fcc)", "The resistance that Al adds to conductors' grain boundaries"], "method": "Landauer transmission at zero bias between two semi-infinite perfect crystals, from plane-wave PAW DFT in our DFT code, in r²SCAN, PBEsol, LAK (the meta-GGA of Lebeda, Aschebrock and Kümmel) and PBEsol+SOC (with spin–orbit coupling), all on one structure. The junction's potential comes from a slab of 140 atoms, with about 15 Å or more of each crystal, k-points that span 38 Å or more, a Gaussian smearing of 0.1 eV and no search for lower electronic states. Each crystal's potential comes from a bulk run of its own. The plane waves fade out smoothly around 570 eV in r²SCAN, 330 eV in PBEsol, 570 eV in LAK and 330 eV in PBEsol+SOC. The conductance per area, G, is averaged over the electrons' energies at 300 K, with the atoms at rest, and is summed over 704 inequivalent k-points in r²SCAN, which the program refined. With G₁ and G₂ the perfect crystals' ballistic conductances, the specific resistance is 1/G − (1/G₁ + 1/G₂)/2, a formula that takes the arriving electrons' directions to be randomised. 1 fΩ m² is 10⁻¹⁵ Ω m². Those sizes and methods are of the cell with 2.71 guests per nm². The clean boundary has the same cutoffs, in its own repeat.", "structure_found_by": "The clean boundary is flat, ordered and at 0 K. 1,067 trials on interatomic potentials, ranked by the learned potential PET-MAD, proposed its forms. r²SCAN relaxed the best in a periodic bicrystal, whose boundaries are about 14 Å apart, and this is the lowest that ended soundly, or the simplest that ties with it. It was then set between two perfect crystals at r²SCAN's lattice, which were held at the offset of that bicrystal's grains, and r²SCAN relaxed the 23 Å between them again, in a slab with about 7 Å or more of each. At 1.35 guests per nm², a learned potential proposed the guest's sites, r²SCAN relaxed 10 of them, and the lowest sound one was taken. Each denser cell starts from that site in a smaller repeat, with no new search, so it needn't be the lowest form at its coverage, and whether it would form wasn't calculated. Every cell was relaxed as a bicrystal with guests at one of its two boundaries, whose grains could part and slide, and then between perfect crystals as the clean one was. The guests are an ordered array, and not a random one. The dilute guest had no moment over 0.1 μB, so no cell has spin.", "tests": "On 15 ordered grain boundaries in 11 conductors, 25 Å of each crystal in the slab changed the resistance by at most 0.5%. Relaxing a region about 10 Å thicker around each of those boundaries changed its resistance by at most 2%. As a second code, SIESTA with TBtrans repeated 200 of our smaller ordered boundaries in PBEsol, on the same structures and by the same formula. Of those, 95 had a guest, and 183 were drawn at random. It gave no result on 2 more. Our DFT code's whole resistance differed from SIESTA's by a median 1.3%, and by at most 20%. In seven null tests, in which the guest was the host's own atom in a shaken supercell, the resistance came within 1.5% of the clean boundary's, and our margin for a real change is twice that. Without the refined run, what the guests add in the main method moved by a median 0.2% of the clean boundary's resistance, and by at most 3%, in 51 cells of 19 cases. A null test at copper's coherent twin was then 3.6% off, so without that run the margin is 7% at a boundary that reflects under a tenth.", "lab_check": "We found no usable measurement of what a known amount of an impurity adds to a boundary's resistance. On elemental metals' clean boundaries this method missed its lab check, as in earlier studies, since real polycrystals resisted up to several times as much.", "the_dilute_site": {"about": "In r²SCAN, PBEsol and RPBE, on r²SCAN's structures, scaled to each method's lattice, at a fixed length and at 0 K. A negative energy favours the boundary over the guest's lowest site in the bulk. In 20 tests, twice the area moved such an energy by about 0.04 eV on average (3 to 6% of the mean size), and by 0.2 eV at most. The lab check above isn't of these energies.", "sort": "in place of Ir", "distance_from_the_boundary's_plane_A": 1.15, "segregation_energy_eV": {"r²SCAN": -0.2, "PBEsol": -0.25, "RPBE": -0.21}}, "by_coverage": [{"guests_per_nm2": 1.35, "guests'_spacing_along_their_rows_and_between_those_A": [8.6, 8.6], "doubts": ["Some of these results are doubtful; see the notes after them."], "results": {"r²SCAN": {"specific_resistance_fOhm_m2": 0.65, "conductance_per_fOhm_m2": 0.8745, "perfect_crystal's_ballistic_conductance_per_fOhm_m2": 2.03, "percent_of_channels_reflected": 56.9, "percent_that_must_reflect_for_want_of_a_channel_at_the_same_wavevector_of_this_cell": 3.0, "program's_estimate_of_the_k_sum's_error_in_the_conductance_percent": 0.7}, "PBEsol": {"specific_resistance_fOhm_m2": 0.643, "conductance_per_fOhm_m2": 0.8831, "perfect_crystal's_ballistic_conductance_per_fOhm_m2": 2.04, "percent_of_channels_reflected": 56.7, "percent_that_must_reflect_for_want_of_a_channel_at_the_same_wavevector_of_this_cell": 3.0, "program's_estimate_of_the_k_sum's_error_in_the_conductance_percent": 0.7}, "LAK": {"specific_resistance_fOhm_m2": 0.674, "conductance_per_fOhm_m2": 0.8505, "perfect_crystal's_ballistic_conductance_per_fOhm_m2": 1.99, "percent_of_channels_reflected": 57.3, "percent_that_must_reflect_for_want_of_a_channel_at_the_same_wavevector_of_this_cell": 3.0, "program's_estimate_of_the_k_sum's_error_in_the_conductance_percent": 0.7}, "PBEsol+SOC": {"specific_resistance_fOhm_m2": 0.657, "conductance_per_fOhm_m2": 0.8495, "perfect_crystal's_ballistic_conductance_per_fOhm_m2": 1.92, "percent_of_channels_reflected": 55.8, "percent_that_must_reflect_for_want_of_a_channel_at_the_same_wavevector_of_this_cell": 4.0, "program's_estimate_of_the_k_sum's_error_in_the_conductance_percent": 0.5}}, "clean_boundary's_specific_resistance_fOhm_m2": {"r²SCAN": 0.604, "PBEsol": 0.601, "LAK": 0.623, "PBEsol+SOC": 0.612}, "added_resistance_fOhm_m2": {"r²SCAN": 0.046, "PBEsol": 0.042, "LAK": 0.05, "PBEsol+SOC": 0.045}, "added_as_percent_of_the_clean": {"r²SCAN": 8, "PBEsol": 7, "LAK": 8, "PBEsol+SOC": 7}, "agreement": "All 4 methods with a value have it raise the resistance, by 7% to 8%.", "in_r²SCAN": {"guest's_neighbours_within_1.25_times_its_shortest_bonds_A": {"Ir": [2.47, 2.65, 2.66, 2.66, 2.69, 2.69, 2.7, 2.7, 2.76, 2.77]}, "widening_over_the_clean_boundary_A": -0.02, "grains'_slide_from_the_start_A": 0.01, "largest_change_in_a_distance_under_3.5_A_from_the_start_A": 0.01, "guest's_Bader_charge_e": 2.25}, "notes_on_the_results": {"doubts": ["In r²SCAN and PBEsol and LAK and PBEsol+SOC this cell or the clean one lacks the second, refined self-consistent run, so their difference is less sure."]}}, {"guests_per_nm2": 2.71, "guests'_spacing_along_their_rows_and_between_those_A": [6.1, 6.1], "doubts": ["Some of these results are doubtful; see the notes after them."], "results": {"r²SCAN": {"specific_resistance_fOhm_m2": 0.739, "conductance_per_fOhm_m2": 0.8114, "perfect_crystal's_ballistic_conductance_per_fOhm_m2": 2.03, "percent_of_channels_reflected": 60.0, "percent_that_must_reflect_for_want_of_a_channel_at_the_same_wavevector_of_this_cell": 6.0, "program's_estimate_of_the_k_sum's_error_in_the_conductance_percent": 0.6}, "PBEsol": {"specific_resistance_fOhm_m2": 0.722, "conductance_per_fOhm_m2": 0.8249, "perfect_crystal's_ballistic_conductance_per_fOhm_m2": 2.04, "percent_of_channels_reflected": 59.6, "percent_that_must_reflect_for_want_of_a_channel_at_the_same_wavevector_of_this_cell": 6.0, "program's_estimate_of_the_k_sum's_error_in_the_conductance_percent": 0.5}, "LAK": {"specific_resistance_fOhm_m2": 0.774, "conductance_per_fOhm_m2": 0.7839, "perfect_crystal's_ballistic_conductance_per_fOhm_m2": 1.99, "percent_of_channels_reflected": 60.6, "percent_that_must_reflect_for_want_of_a_channel_at_the_same_wavevector_of_this_cell": 7.0, "program's_estimate_of_the_k_sum's_error_in_the_conductance_percent": 0.5}, "PBEsol+SOC": {"specific_resistance_fOhm_m2": 0.73, "conductance_per_fOhm_m2": 0.7998, "perfect_crystal's_ballistic_conductance_per_fOhm_m2": 1.92, "percent_of_channels_reflected": 58.4, "percent_that_must_reflect_for_want_of_a_channel_at_the_same_wavevector_of_this_cell": 6.0, "program's_estimate_of_the_k_sum's_error_in_the_conductance_percent": 0.6}}, "clean_boundary's_specific_resistance_fOhm_m2": {"r²SCAN": 0.604, "PBEsol": 0.601, "LAK": 0.623, "PBEsol+SOC": 0.612}, "added_resistance_fOhm_m2": {"r²SCAN": 0.135, "PBEsol": 0.121, "LAK": 0.15, "PBEsol+SOC": 0.119}, "added_as_percent_of_the_clean": {"r²SCAN": 22, "PBEsol": 20, "LAK": 24, "PBEsol+SOC": 19}, "agreement": "All 4 methods with a value have it raise the resistance, by 19% to 24%.", "in_r²SCAN": {"guest's_neighbours_within_1.25_times_its_shortest_bonds_A": {"Ir": [2.47, 2.64, 2.65, 2.65, 2.68, 2.69, 2.69, 2.7, 2.76, 2.76]}, "widening_over_the_clean_boundary_A": -0.03, "grains'_slide_from_the_start_A": 0.11, "largest_change_in_a_distance_under_3.5_A_from_the_start_A": 0.13, "guest's_Bader_charge_e": 2.25}, "notes_on_the_results": {"doubts": ["In r²SCAN and PBEsol and LAK and PBEsol+SOC this cell or the clean one lacks the second, refined self-consistent run, so their difference is less sure."]}}], "the_boundary": {"about": "In r²SCAN, for the clean boundary in the periodic bicrystal. A bond joins atoms within 3.28 Å. An atom is disturbed if its neighbours lie, as a root mean square, over a tenth of the shortest bond from their places in either grain.", "lattice_constants_A": [3.845, 3.845, 3.845], "energy_J_m2": 1.34, "excess_volume_A3_per_A2": 0.26, "repeat's_area_A2": 37.0, "the_boundary's_plane_is": "no mirror or glide plane", "disturbed_atoms_per_nm2": 27.1, "net_bonds_missing_per_nm2": 21.6, "shortest_distances_A": {"bicrystal": {"Ir–Ir": 2.5}, "bulk": {"Ir–Ir": 2.72}}}, "structure_at_2.71_guests_per_nm2": {"guest's_place_among_the_atoms_between_counted_from_0": 33, "repeat_in_the_plane_A": [[6.0794, 0.0, 0.0], [0.0, 6.0794, 0.0]], "lower_crystal": {"fills_the_heights_below_A": 2.055, "vectors_A": [[-1.2159, 2.4318, 0.0], [-2.4318, -1.2159, 0.0], [1.8238, -0.6079, 1.9225]], "atoms_A": [["Ir", 5.472, 4.256, 6.862]]}, "atoms_between_A": [["Ir", 1.824, 5.473, 3.017], ["Ir", 5.473, 4.256, 3.015], ["Ir", 3.04, 3.039, 3.014], ["Ir", 0.607, 1.822, 3.016], ["Ir", 4.256, 0.606, 3.017], ["Ir", 3.65, 4.863, 4.93], ["Ir", 1.216, 3.648, 4.934], ["Ir", 4.866, 2.431, 4.931], ["Ir", 2.432, 1.214, 4.933], ["Ir", 0.002, 0.0, 4.938], ["Ir", 5.464, 4.256, 6.86], ["Ir", 1.823, 5.463, 6.862], ["Ir", 0.616, 1.822, 6.862], ["Ir", 3.043, 3.038, 6.853], ["Ir", 4.257, 0.613, 6.862], ["Ir", 1.209, 3.644, 8.777], ["Ir", 0.0, 0.0, 8.789], ["Ir", 4.877, 2.433, 8.782], ["Ir", 3.644, 4.873, 8.782], ["Ir", 2.431, 1.201, 8.785], ["Ir", 3.044, 3.04, 10.677], ["Ir", 5.474, 4.264, 10.709], ["Ir", 4.273, 0.607, 10.717], ["Ir", 1.809, 5.474, 10.728], ["Ir", 0.616, 1.807, 10.735], ["Ir", 4.846, 2.458, 12.53], ["Ir", 3.629, 4.834, 12.529], ["Ir", 1.231, 3.641, 12.548], ["Ir", 2.462, 1.224, 12.596], ["Ir", 0.023, 0.039, 12.854], ["Ir", 2.933, 3.114, 14.636], ["Ir", 4.209, 5.596, 14.823], ["Ir", 0.51, 4.311, 14.852], ["Al", 1.697, 0.652, 14.872], ["Ir", 5.387, 1.857, 14.879], ["Ir", 4.769, 3.728, 16.678], ["Ir", 2.355, 4.922, 16.68], ["Ir", 1.146, 2.505, 16.688], ["Ir", 3.563, 1.307, 16.697], ["Ir", 5.994, 0.06, 16.746], ["Ir", 5.406, 1.914, 18.627], ["Ir", 2.963, 3.1, 18.631], ["Ir", 4.149, 5.539, 18.632], ["Ir", 0.521, 4.337, 18.637], ["Ir", 1.757, 0.676, 18.628], ["Ir", 3.569, 1.296, 20.542], ["Ir", 1.126, 2.495, 20.543], ["Ir", 2.353, 4.935, 20.544], ["Ir", 5.999, 0.064, 20.547], ["Ir", 4.784, 3.726, 20.557], ["Ir", 0.528, 4.324, 22.478], ["Ir", 5.389, 1.894, 22.475], ["Ir", 4.174, 5.545, 22.476], ["Ir", 2.957, 3.112, 22.47], ["Ir", 1.743, 0.68, 22.478], ["Ir", 2.351, 4.935, 24.391], ["Ir", 1.135, 2.504, 24.392], ["Ir", 5.998, 0.071, 24.393], ["Ir", 4.781, 3.717, 24.403], ["Ir", 3.565, 1.286, 24.392]], "upper_crystal": {"fills_the_heights_above_A": 25.354, "vectors_A": [[-2.4318, 1.2159, 0.0], [-1.2159, -2.4318, 0.0], [1.8238, 0.6079, 1.9225]], "atoms_A": [["Ir", 4.783, 3.718, 20.547]]}}, "run_times": ["r²SCAN relaxation between two leads, in our DFT code (100 atoms): 26 s on one H200.", "r²SCAN relaxation of a bicrystal and its third vector, in our DFT code, 2 runs (140 atoms): 241 to 305 s each on 32 vCPUs (AMD EPYC 9755, Intel Xeon).", "r²SCAN relaxation between two leads, in our DFT code, 2 runs (100 to 200 atoms): 317 to 1,217 s each on 32 vCPUs (AMD EPYC, Intel Xeon).", "r²SCAN transmission in our DFT code, in which at least one calculation stopped for want of memory: 613 s on 32 vCPUs (AMD EPYC 9755).", "r²SCAN transmission in our DFT code, 2 runs (140 to 280 atoms): 175 to 525 s each on one H100.", "PBEsol transmission in our DFT code, 3 runs (140 to 280 atoms): 2,823 to 10,756 s each on 32 vCPUs (Intel Xeon).", "LAK transmission in our DFT code, in which at least one calculation stopped for want of memory: 480 s on 32 vCPUs (AMD EPYC).", "LAK transmission in our DFT code, 2 runs (140 to 280 atoms): 201 to 609 s each on one H100.", "PBEsol+SOC transmission in our DFT code, 3 runs (140 to 280 atoms): 736 to 3,685 s each on one H100.", "r²SCAN relaxation of a bicrystal and its third vector, in our DFT code, 2 runs (70 atoms): 140 to 445 s each on 16 vCPUs (Intel Xeon, Intel Xeon 6975P-C).", "r²SCAN transmission in our DFT code (140 atoms): 3,306 s on 32 vCPUs (Intel Xeon).", "LAK transmission in our DFT code (140 atoms): 5,667 s on 32 vCPUs (AMD EPYC 9755)."]}